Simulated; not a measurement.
{"formula": "NiBr3", "space_group": "R-3", "property": "relaxed structure and formation energy", "method": {"name": "r²SCAN+U+rVV10 (U = 2.4 eV on Ni)", "program": "dft", "known_error": "On oxides and halides with a U in our tests, it missed measured formation enthalpies by 0.03 eV per atom and volumes by 2% on average. Its competing phases and elements may have used any of our builds. Put on one zero, their energies agreed within 0.13 meV per atom in nine of ten, but about one magnetic run in fifty ended in another state."}, "notes": ["A learned potential took the relaxation's first steps, and DFT finished it. No distortion of lower symmetry was looked for, except any that an order of spins or orbitals brings, so the crystal may be unstable against one.", "The hull is built from a list of measured and predicted phases of these elements, in the same method. Most of those were relaxed by a learned potential and then loosely by DFT, which in a few left the potential's cell as it was.", "The energies of the metals with a U, and of O₂, F₂ and Cl₂, each have a shift that is fitted to measured formation enthalpies.", "The states at the Fermi level are averaged over about 0.1 eV.", "The formation energy is relative to Ni's fitted energy and solid Br₂.", "Our list of phases has no other structure of this formula, so none was compared.", "r²SCAN+U+rVV10 can choose the wrong magnetic order, or give one to a crystal that really has none."], "caution": "Some of these results are doubtful; see the notes after them.", "values": {"formation_energy_eV_per_atom": -0.336, "energy_above_hull_meV_per_atom": 163, "band_gap_eV": 0.0, "states_at_fermi_level_per_eV_per_atom": 0.93, "unenhanced_sommerfeld_coefficient_mJ_per_K2_per_mol_of_atoms": 2.19, "density_g_per_cm3": 4.9, "volume_Å3_per_atom": 25.26, "magnetic_order": "ferromagnetic", "kind_of_order_is_decided_in_this_method": false, "net_moment_μB_per_formula_unit": 1.0, "dimensions_of_bonding": 2, "is_polar": false, "nearest_neighbours_Å": {"Ni–Br": 2.47}, "neighbours": {"Ni": "6 Br (3 at 2.47 and 3 at 2.48 Å) [NiBr₆ octahedron]", "Br": "2 Ni at 2.47 and 2.48 Å (92° apart)"}, "shortest_distances_of_other_pairs_Å": {"Ni–Ni": 3.56}, "lowest_mixture_of_other_formulas": [{"formula": "NiBr2", "space_group": "R-3m", "share_of_atoms": 0.75, "formation_energy_eV_per_atom": -0.666, "structure_is_from": "the Materials Project"}, {"formula": "Br2", "share_of_atoms": 0.25}], "energy_above_that_mixture_meV_per_atom": 163}, "structure": {"cell": {"a": 6.159, "c": 18.452}, "sites": [["Ni", "6c", 0, 0, 0.1662], ["Br", "18f", 0.0019, 0.3508, 0.4213]], "relaxed_in": "r²SCAN+U+rVV10 (U = 2.4 eV on Ni)", "before_relaxation": {"source": "a calculated one, made by putting other elements into a structure from the Materials Project or the Crystallography Open Database and relaxing it with the learned potential PET-OMat", "space_group": "R-3", "cell": {"a": 6.28, "c": 20.484}, "sites": [["Ni", "6c", 0, 0, 0.1667], ["Br", "18f", 0.0001, 0.3625, 0.4319]]}}, "notes_on_the_results": {"notes": ["Through its 6 Br, Ni shares edges with 3 Ni.", "The strongest bonds, judged by their lengths, form layers, and the shortest contact between those is Br–Br at 3.82 Å.", "The relaxed crystal is itself among the listed phases, one built by analogy with a form of FeBr₃.", "The magnetic order is undecided, since the lowest states are too close to rank with confidence.", "Occupations of the d shells' natural orbitals, out of 1 for each spin, with U = 2.4 eV on Ni: Ni, majority 1.00 × 3, 0.95 × 2 and minority 1.00 × 3, 0.27 × 2.", "The electrons with a U may settle in several states, and this is the lowest that a search found in this cell.", "The crystal comes out as a metal with its U, which suits insulators: a U favours moments, and an order of charges or orbitals that would open a gap can be missed."]}, "run_times": {"relaxation_and_ground_state": ["r²SCAN+U+rVV10 single point, 13 runs (8 atoms): from 7 s (100 k-points, light settings) to 34 s (100 k-points, spin-polarised, light settings) on 4 vCPUs (Intel Xeon), summing to 3.0 min.", "r²SCAN+U+rVV10 single point, 14 runs (spin-polarised, light settings): from 4 s (8 atoms, 4×4×4 k-mesh) to 22 s (32 atoms, 32 k-points) on 16 vCPUs, summing to 2.3 min.", "r²SCAN+U+rVV10 search for the lowest filling of the orbitals, 2 runs (8 atoms, 16 k-points, spin-polarised, light settings): 22 to 26 s each on 4 vCPUs (Intel Xeon).", "r²SCAN+U+rVV10 relaxation, 5 runs (spin-polarised): from 10 s (8 atoms, 448 k-points, 3 steps) to 43 s (16 atoms, 256 k-points, 5 steps) on 16 vCPUs, summing to 1.8 min.", "r²SCAN+U+rVV10 single point with band energies, 3 runs (8 atoms, 8×8×8 k-mesh, spin-polarised): from 11 s (bands at 37 k-points) to 17 s (bands at 15 k-points) on 16 vCPUs, summing to 40 s.", "Together these used 92 vCPU-minutes."]}}